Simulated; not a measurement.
{"property": "core-level binding energies and their shifts (XPS)", "surface": "hydroxylated α-Al₂O₃(0001), with 15.3 bridging OH per nm²", "species": "What this step leaves on the surface.", "step": "First ligand exchange, on hydroxylated α-Al₂O₃(0001), with 15.3 bridging OH per nm²: Ta(NMe₂)₅ binds at O–H and loses NMe₂ as HNMe₂", "equation": "O–H* + Ta(NMe₂)₅ → O–Ta(NMe₂)₄* + HNMe₂", "notation": "A star marks what is bound to the surface. NMe₂ is dimethylamido.", "molecules": ["Ta(NMe₂)₅, pentakis(dimethylamido)tantalum (PDMAT)", "HNMe₂, dimethylamine"], "structure_from": "r²SCAN+rVV10 in our DFT code relaxed it, after a search with a learned potential. In that functional the step's energy is -0.92 eV, where a negative one is downhill. That doesn't show that the step occurs, and the product may have lower forms.", "series": ["Core levels after a step on several surfaces: Ta(NMe₂)₅ binds at X–H and loses NMe₂ as HNMe₂, changing the surface", "Core levels after a step on hydroxylated α-Al₂O₃(0001), with 15.3 bridging OH per nm²: TaL₅ binds at O–H and loses L as HL, changing the ligand L", "Core levels after a step on hydroxylated α-Al₂O₃(0001), with 15.3 bridging OH per nm²: a precursor of Ta binds at O–H and loses NMe₂ as HNMe₂, changing the rest of the precursor", "Core levels after a step on hydroxylated α-Al₂O₃(0001), with 15.3 bridging OH per nm²: Ta(NMe₂)₅ loses one NMe₂ after another, the first as it arrives from the gas, changing the number of ligands already lost"], "slab": "The slab was cut from the bulk crystal, with 4 Al–O₃–Al layers, of which the lowest is held. Each outer Al was replaced by three H. Its back is bare and relaxed. Here its cell has 49 Al, 84 O, 44 H, Ta, 8 C and 4 N in all, on 1.37 nm², which makes 0.73 of the added species per nm².", "definition": "A binding energy is the energy that takes one electron out of that atom's core shell, with the other electrons relaxed and the nuclei held, as in the main line of an X-ray photoelectron spectrum (XPS). It counts from the clean face's vacuum level, with the substrate's own lines held where they are on the clean face, as spectra are aligned in practice. A measured spectrum counts from the sample's Fermi level, and so lies several eV lower, so it's the distances between the lines here, the substrate's included, that compare with one. A shift is this line less the other, so that a positive one is a higher binding energy. Its initial-state part is the change in the depth of the shell's Kohn–Sham level without a hole, and its final-state part is the rest, which is negative where the hole is better screened. Satellites, multiplets and vibrations are left out.", "method": "Plane-wave PAW DFT in VASP 6.6.1, in r²SCAN, HSE06 and PBEsol, all on that one structure, with a cutoff of 450 eV, real-space projectors, Gaussian smearing of 0.05 eV, the Γ point, and the Coulomb kernel cut off across the vacuum. The PAW files are Al_GW, O, H, Ta_pv, C and N_GW. Each energy is the difference of two self-consistent total energies, with and without the hole (ΔSCF). The hole is spherical and has no spin, and the rest of the core is frozen. The runs have no spin. The electron leaves the slab. Our own classical correction turns the thin slab, with a hole in every cell, into a thick solid with one hole. It treats the hole as a charge in a layered dielectric (after Komsa and Pasquarello, Phys. Rev. Lett. 110, 095505, 2013), whose permittivity is the slab's own answer to a field in r²SCAN. With a hole the bands' fillings are held, with few or no empty bands, so VASP's warnings of too few bands and of their order are expected. The energy is minimised until a step gains under 3 meV, or for at most 16 steps (twice, if those still gain over 30), in PBEsol from the ground state's orbitals, and then in each other functional from the last one's. That aims at the state which grows out of the ground state, though where the hole pulls an empty level down, electrons can drift into it. Charges are Bader's, from critic2, and count the hole's own. They're only a rough guide to a shift, since a hole makes its atom's basin swell, and the border between two atoms of one element moves easily. So a species' gain of Bader electrons overstates what the hole draws from the slab, most of all where its atom is bonded to the surface. A bond here is a distance within about 0.4 Å of the sum of two covalent radii.", "scale": "The calculation gives only differences, so each functional is made to match one measured line of each element, which no shift depends on: Ta 4f7/2 at 21.6 eV from the Fermi level in tantalum (as given by the X-Ray Data Booklet), with HSE06 made to match r²SCAN on TaCl5 gas instead; N 1s at 405.52 eV in NH3 gas (as given by Jana and Herbert, 2023); C 1s at 290.84 eV in CH4 gas (as given by Wang and Chong, 2025); O 1s at 539.9 eV in H2O gas (as given by Ozaki et al., 2016); Al 2p3/2 at 72.7 eV from the Fermi level in aluminium (as given by Preobrajenski et al., 2021), with HSE06 made to match r²SCAN on AlCl3 gas instead. ", "known_errors": "Our lab check was on OH, water and small molecules on oxides, half of them on TiO₂. r²SCAN missed 14 measured shifts between two lines of one element in one sample by 0.30 eV on average, or 11% of their mean size (HSE06 by 0.31 eV and PBEsol by 0.29 eV), and by 1.1 at most, and had the right sign in 14 of the 14 of 0.2 eV or more. It missed 4 distances between lines of unlike elements by 0.34 eV on average, or 0.16% (HSE06 by 0.26 eV and PBEsol by 0.53 eV), and by 0.5 at most. That met our own marks. It had no case like this one, with such a species on this sort of substrate, so these values' errors may be larger. A transition metal's own line in a compound is less sure: r²SCAN missed 6 measured shifts of Ti, Cr, Fe and Co between gases by 0.45 eV on average, or 18% (HSE06 by 0.30 eV). The scale of Ta and Al is set in a metallic crystal, and carries over to other materials less well. On such scales r²SCAN's binding energies of gases were off from measurements by -0.1 to +0.1 eV for Sn, -1.2 to -0.3 eV for Ti, -1.1 to -0.3 eV for Cr, +0.3 to +0.4 eV for Fe and +0.2 to +0.9 eV for Co (at most 0.3%), and no other element was tested. A distance between such a line and another element's has that error too, and shifts between like compounds should be surer. On the molecules by which we chose the PAW files, r²SCAN's shifts differed on average from those of all-electron PySCF, whose whole core relaxes, by 0.19 eV for Ta (6%; 3 molecules; 0.07 eV in the final-state part alone), 0.04 eV for N (1%; 8 molecules; 0.02 eV in the final-state part alone), 0.05 eV for C (1%; 10 molecules; 0.03 eV in the final-state part alone), 0.03 eV for O (2%; 8 molecules; 0.05 eV in the final-state part alone) and 0.15 eV for Al (6%; 6 molecules; 0.09 eV in the final-state part alone). In tests on a few insulators and semiconductors, a line moved by 0.03 eV on average and 0.16 at most with the holes twice as far apart, at the same coverage (21 holes, in PBEsol); by 0.03 eV on average and 0.10 at most with a thicker slab (9 holes, in PBEsol); by 0.01 eV on average and 0.08 at most with a finer k-mesh (15 holes, in PBEsol); by 0.03 eV on average and 0.13 at most with a cutoff of 600 eV and exact projectors (9 holes, in r²SCAN). Between our thin slabs of one compound, the distance of the substrate's own lines from each other varies by up to about 0.4 eV (0.7 in SrTiO₃). No shift of a surface species from a free molecule was checked against measurements, and such a one also has the error of the face's vacuum level. The lines are for this coverage, and include the field of the species in the other cells. In three PBEsol tests outside metals, a quarter of the coverage moved a line by 0.14 to 0.37 eV, or 14 to 27% of the species' change to the vacuum level. A line also depends on its structure: bonds 0.02 Å shorter moved one molecule's Hf 4f by 0.22 eV.", "doubts_on_the_structure": ["Each line's atom is described by its bonds in the structure that was used."], "substrate": {"about": "Its own lines are of a hole on one atom near the clean slab's middle, which is only 4 Å under its outermost atoms, moved by their initial-state shifts to the mean of that element's atoms there.", "binding_energy_eV": {"Al 2p3/2": {"r²SCAN": 77.52, "HSE06": 77.42, "PBEsol": 77.28}, "O 1s": {"r²SCAN": 534.24, "HSE06": 534.16, "PBEsol": 534.34}}, "standard_deviation_of_those_atoms'_levels_in_r²SCAN_eV": {"Al": 0.13, "O": 0.04}, "electronic_permittivity_in_the_slab's_middle_in_r²SCAN": 3.2, "change_of_the_vacuum_level_from_the_clean_face's_in_r²SCAN_eV": 0.15}, "lines": [{"line": "Ta 4f7/2", "atom": "Ta1", "which_is": "Ta in C8H24N4Ta, bonded to 4 N, and to O of the surface", "atoms_like_it_with_itself": 1, "bond_lengths_ang": {"N": [1.99, 2.01, 2.12, 2.13], "surface O": [1.87]}, "height_over_the_clean_face's_outermost_heavy_atom_ang": 2.3, "binding_energy_eV": {"r²SCAN": 28.93, "HSE06": 28.91, "PBEsol": 28.45}, "shifts": [{"from": "free Ta(NMe2)5's Ta bonded to 5 N", "eV": {"r²SCAN": -0.45, "HSE06": -0.43, "PBEsol": -0.45}, "initial-state_part_in_r²SCAN_eV": 0.15, "final-state_part_in_r²SCAN_eV": -0.6}], "in_r²SCAN": {"bader_charge_without_and_with_the_hole_e": [2.62, 2.36], "species'_gain_of_bader_electrons_with_the_hole": 0.29, "correction_for_the_hole's_images_already_included_eV": 2.57}}, {"line": "N 1s", "atom": "N2", "which_is": "N in C8H24N4Ta, bonded to 2 C and Ta", "atoms_like_it_with_itself": 4, "bond_lengths_ang": {"C": [1.46, 1.46], "Ta": [2.13]}, "hydrogen_bonds": ["accepted from O, 1.80 Å from the H"], "height_over_the_clean_face's_outermost_heavy_atom_ang": 2.6, "binding_energy_eV": {"r²SCAN": 401.75, "HSE06": 401.79, "PBEsol": 401.94}, "shifts": [{"from": "free Ta(NMe2)5's N bonded to 2 C and Ta (the mean of 5 such atoms, at 402.88 eV in r²SCAN, which lie from 402.74 to 403.32)", "eV": {"r²SCAN": -1.13, "HSE06": -1.15, "PBEsol": -1.11}, "initial-state_part_in_r²SCAN_eV": -0.43, "final-state_part_in_r²SCAN_eV": -0.7}], "in_r²SCAN": {"bader_charge_without_and_with_the_hole_e": [-1.28, -1.2], "species'_gain_of_bader_electrons_with_the_hole": 0.16, "range_of_the_like_atoms'_initial-state_shifts_from_this_one_eV": [0.0, 0.42], "correction_for_the_hole's_images_already_included_eV": 2.56}}, {"line": "C 1s", "atom": "C3", "which_is": "C in C8H24N4Ta, bonded to 3 H and N", "atoms_like_it_with_itself": 8, "bond_lengths_ang": {"H": [1.08, 1.1, 1.1], "N": [1.44]}, "height_over_the_clean_face's_outermost_heavy_atom_ang": 2.8, "binding_energy_eV": {"r²SCAN": 289.44, "HSE06": 289.46, "PBEsol": 289.41}, "shifts": [{"from": "free Ta(NMe2)5's C bonded to 3 H and N", "eV": {"r²SCAN": -1.23, "HSE06": -1.23, "PBEsol": -1.23}, "initial-state_part_in_r²SCAN_eV": -0.44, "final-state_part_in_r²SCAN_eV": -0.79}], "in_r²SCAN": {"bader_charge_without_and_with_the_hole_e": [0.35, -0.77], "species'_gain_of_bader_electrons_with_the_hole": 0.12, "range_of_the_like_atoms'_initial-state_shifts_from_this_one_eV": [-0.2, 0.54], "correction_for_the_hole's_images_already_included_eV": 2.57}}, {"line": "O 1s", "atom": "O4", "which_is": "surface O bonded to Al, and to Ta of the species", "atoms_like_it_with_itself": 1, "bond_lengths_ang": {"Al": [1.89], "species Ta": [1.87]}, "height_over_the_clean_face's_outermost_heavy_atom_ang": 0.4, "binding_energy_eV": {"r²SCAN": 534.23, "HSE06": 534.18, "PBEsol": 534.33}, "shifts": [{"from": "the substrate's own line", "eV": {"r²SCAN": -0.01, "HSE06": 0.02, "PBEsol": -0.01}, "initial-state_part_in_r²SCAN_eV": 0.75, "final-state_part_in_r²SCAN_eV": -0.76}], "in_r²SCAN": {"bader_charge_without_and_with_the_hole_e": [-1.32, -0.8], "correction_for_the_hole's_images_already_included_eV": 2.44}}], "agreement_of_the_functionals": {"shifts_whose_sign_they_agree_on": 3, "shifts_whose_sign_they_disagree_on": 0, "other_shifts_within_0.1_eV_of_zero_in_one_or_more": 1, "their_mean_span": "0.02 eV, or 4% of the shifts' mean size"}, "clean_face's_top_atoms'_binding_energies_in_r²SCAN_eV": ["O bonded to H and 2 Al, 0.0 Å deep: 535.89", "O bonded to 4 Al, 2.2 Å deep: 534.48"], "structure": {"about": "In Å, with z along the outward normal. The atoms with lines are numbered, and the rest of the species and the slab's nearest atoms follow.", "cell_ang": [[12.576, 0.0, 0.0], [-6.288, 10.891, 0.0], [0.0, 0.0, 22.0]], "atoms": ["Ta1 0.00 0.00 0.00", "N2 -1.58 1.38 0.32", "C3 2.16 2.35 0.48", "O4 -0.13 -0.10 -1.86", "C -2.92 1.10 0.82", "C -1.34 2.81 0.51", "H -3.00 1.36 1.89", "H -3.18 0.05 0.72", "H -3.68 1.69 0.29", "H -0.42 3.13 0.01", "H -1.29 3.07 1.57", "H -2.16 3.40 0.07", "C 1.47 -2.79 0.55", "N 1.59 -1.34 0.40", "C 2.95 -1.00 0.81", "H 0.46 -3.13 0.30", "H 1.67 -3.10 1.59", "H 2.17 -3.33 -0.09", "H 3.13 -1.29 1.86", "H 3.13 0.07 0.72", "H 3.70 -1.53 0.19", "N 1.17 1.37 0.85", "C 0.97 1.34 2.29", "H 2.36 2.35 -0.59", "H 3.10 2.19 1.02", "H 1.82 3.36 0.75", "H 0.81 2.35 2.68", "H 0.08 0.76 2.56", "H 1.84 0.90 2.81", "C -0.87 -1.75 2.31", "N -1.11 -1.40 0.92", "C -2.26 -2.12 0.42", "H 0.12 -1.42 2.63", "H -1.63 -1.32 2.98", "H -0.90 -2.84 2.44", "H -2.05 -3.20 0.38", "H -3.14 -2.00 1.07", "H -2.52 -1.80 -0.59", "H -1.67 1.77 -1.44", "Al 0.20 -1.45 -3.15", "H 1.84 -1.66 -1.45", "H -3.05 -2.46 -2.33", "H -0.57 -2.93 -1.50", "H -2.71 0.12 -1.51", "H 3.01 0.25 -1.47", "H 1.08 1.82 -2.31", "O 3.41 3.19 -2.35", "O -2.79 -0.33 -2.36", "O 0.85 2.76 -2.34", "H -3.51 4.58 -1.47", "H 1.42 -3.97 -2.28", "Al -1.68 0.63 -3.61", "H -1.70 -4.84 -1.46", "O -0.94 -2.62 -2.33", "O -3.82 -3.05 -2.31", "O 2.66 0.55 -2.32", "H -2.30 6.44 -1.50", "O 4.28 -1.49 -2.31", "H 1.98 4.82 -1.49", "H -3.96 2.25 -2.32", "O 1.76 -1.95 -2.38", "H -5.03 -1.32 -1.49"]}, "run_times": ["the ground state of a slab in VASP, in PBEsol and then r²SCAN and then HSE06, with its answer to a field (190 atoms): 2,161 s on 16 vCPUs (AMD EPYC).", "a core hole of a slab in VASP, in PBEsol and then r²SCAN and then HSE06, 4 runs (190 atoms): 906 to 1,289 s each on 16 vCPUs (AMD EPYC, Intel Xeon)."]}